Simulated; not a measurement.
{"material": "amorphous Al₂SiO₅", "defect": "As in place of Al", "method": "These results are calculated by density functional theory, in the hybrid HSE06 unless a key names another functional. The film is modelled by 6 periodic cells, with no surface, which were chosen from 8 for a low energy, a wide gap and few dangling bonds. First the learned potential PET-MAD-S 1.6 quenched them from the melt at about 70 K/ps, with springs to keep hot anions from pairing. r²SCAN then aged each by keeping whichever of over 100 local disturbances lowered it, and r²SCAN+rVV10 relaxed it to zero stress. Plain r²SCAN then relaxed its atoms once more. Each site is a random Al atom of a cell. The film only relaxes about the defect, and isn't melted or annealed with it, so an impurity that was there during growth may be bonded otherwise. Our plane-wave PAW DFT code relaxed each charge at fixed volume and spin, first in r²SCAN (500 eV) from distorted starts and from the neighbouring charges' structures, and then in HSE06 (450 eV) from the best of those, at the k-point (¼, ¼, ¼), with Γ too for the band edges. Spin–orbit coupling and zero-point motion are left out. Charged cells have Kumagai and Oba's correction, and vertical levels that of Gake et al., both in our own code, with the film's dielectric constants from perturbation theory in r²SCAN, at Γ in one to three of its cells.", "known_error": "In our tests, mostly on vacancies, H and main-group guests in oxides and nitrides, a site's thermodynamic level in HSE06 moved by 0.05 eV in VASP at the same structures (root mean square), by 0.2 in a cell four times as large, and by 0.2 with 60% more starts, which moved a mean of six sites by 0.1. Most hardly moved, and a few by 1 eV or more. Those starts moved HSE06's vertical levels by 0.4 eV, and formation energies in both HSE06 and r²SCAN by 0.2, apart from two sites in Si₃N₄. Where we compared them, HSE06's gaps of such cells lay from about 1.5 eV under measured ones (SiO₂ and AlN) to about 1 over (Nb₂O₅), so whether a level near an edge is in a real film's gap isn't settled.", "check_against_measurements": "In HSE06, eleven vertical levels in amorphous oxides were 0.9 eV from measured absorption, photoemission and detrapping energies (root mean square), which misses our bar of 0.6, though an absorption also has the attraction that these leave out. The error in a change was 1.2 eV, against 2.1 for predicting none. HSE06's thermodynamic levels in two silicate glasses failed against redox potentials in melts: under 80% of pairs were in order, and changes were worse than predicting none. A melt compensates each charge and these cells don't, and the errors follow the defect's charge, by about 1 eV for each unit.", "warnings": ["Some of these results are doubtful; see the notes after them."], "definitions": "A level is the Fermi level at which two relaxed charges are equal in energy, whatever barrier lies between them. A vertical level keeps the atoms of its first charge, and has no attraction between electron and hole. Each method's edges are its own highest filled and lowest empty levels of the same cell with nothing added. They can be tail states, and they and the film's own traps can lie on the miscoordinated atoms that a fast quench leaves. U is the level at which a charge gains an electron less that at which it loses one. It is given only at sites where every carrier is on or beside the defect, and the spin on the As changes in both steps with no bond between anions made or broken, so its mean needn't be the difference of the mean levels. A carrier counts as spread if under about half of it lies in a sphere of 15 atoms' volume. So small a cell can't hold a shallow, hydrogen-like state. A state with no unpaired electron is spin-restricted. Each method has its own state of each charge, which is the lowest that it found, except that one with a spread carrier has to be 0.7 eV lower to count, and one with a carrier trapped elsewhere 0.5 eV. Charges that weren't tried can be lower, as the film itself can trap further carriers. A bond is any contact within 0.45 Å of the covalent radii's sum that no third atom bridges at over 80°. Formation energies have the Fermi level at the method's own valence edge, and exchange atoms with black As and fcc Al. They leave out what the glass itself gained, where undoing the defect shows a gain. If the As held all the change, its formal valence would be the charge plus 3. An atom's spin or share is that in its Voronoi cell.", "charges_tried": ["+2", "+1", "0", "−1"], "site": "4 of 6", "place_angstrom": [0.77, 9.32, 4.86], "bonds_of_the_Al_that_was_there_in_r2scan": "O at 1.70, O at 1.71, O at 1.74, O at 1.78 Å", "the_host_cells_atoms_by_number_of_bonds_in_r2scan": {"Al": {"4": 18, "5": 10}, "O": {"2": 32, "3": 38}, "Si": {"4": 14}}, "structure_before_relaxing_made_from_the_r2scan_host": {"lattice_angstrom": [[10.926, -0.213, -0.21], [-0.213, 11.129, -0.059], [-0.21, -0.06, 11.373]], "positions_angstrom": {"Al1": [10.0, 1.47, 10.23], "Al2": [3.69, 10.87, 7.32], "Al3": [9.95, 1.62, 2.02], "Al4": [9.82, 5.96, 1.42], "Al5": [5.88, 5.99, 9.34], "Al6": [1.77, 3.12, 2.97], "Al7": [2.98, 7.51, 5.76], "Al8": [1.18, 3.18, 8.48], "Al9": [6.6, 6.09, 1.2], "Al10": [3.62, 2.87, 5.67], "Al11": [2.98, 0.71, 4.6], "Al12": [1.22, 1.07, 0.78], "Al13": [10.4, 7.32, 9.22], "Al14": [5.35, 3.77, 0.96], "Al15": [4.93, 5.33, 3.99], "Al16": [-0.33, 4.64, 10.4], "Al17": [6.81, 1.08, 1.18], "Al18": [8.68, 5.69, 7.91], "Al19": [7.74, 8.17, 2.34], "Al20": [1.74, 6.27, 3.67], "Al21": [2.37, 0.58, 9.77], "Al22": [8.44, 3.48, 0.31], "Al23": [7.26, 8.4, 8.08], "Al24": [7.61, 3.24, 8.7], "Al25": [5.52, 8.25, 11.41], "Al26": [3.51, 3.66, 9.93], "Al27": [5.66, 2.2, 3.63], "O28": [5.34, 9.38, 4.23], "O29": [8.39, 2.62, 10.13], "O30": [2.82, 9.08, 6.75], "O31": [9.15, 1.38, 6.06], "O32": [2.52, 2.31, 9.28], "O33": [1.54, 7.72, 4.74], "O34": [0.38, 2.98, 6.96], "O35": [2.25, 2.08, 1.72], "O36": [2.45, 2.41, 4.42], "O37": [8.39, 6.2, 6.28], "O38": [10.24, 5.56, 8.85], "O39": [7.21, 1.9, 4.26], "O40": [5.42, 5.12, 2.27], "O41": [2.62, 6.77, 0.73], "O42": [5.22, 10.34, 6.67], "O43": [9.47, 3.7, 5.05], "O44": [3.12, 6.6, 7.2], "O45": [8.81, 3.63, 7.47], "O46": [6.91, 8.36, 6.22], "O47": [1.99, 10.75, 8.23], "O48": [2.98, 0.13, 0.08], "O49": [5.92, 7.44, 8.49], "O50": [1.88, 10.49, 4.3], "O51": [1.28, 4.69, 0.01], "O52": [6.09, 6.08, 5.01], "O53": [2.08, 4.69, 8.91], "O54": [3.59, 1.15, 6.25], "O55": [0.25, 9.55, 6.5], "O56": [8.29, 6.78, 1.36], "O57": [5.67, 6.51, 10.99], "O58": [0.54, 6.9, 2.2], "O59": [9.47, 4.91, 2.76], "O60": [1.68, 9.13, 0.89], "O61": [0.85, 8.37, 8.78], "O62": [3.99, 8.98, 11.11], "O63": [0.04, 0.26, 2.01], "O64": [6.2, 10.88, 2.12], "O65": [6.89, 9.19, 10.92], "O66": [9.0, 0.02, 10.45], "O67": [-0.01, 2.99, 3.23], "O68": [3.73, 9.89, 2.17], "O69": [4.34, 0.44, 9.05], "O70": [3.47, 6.31, 4.38], "O71": [5.65, 2.29, 1.85], "O72": [9.34, 0.54, 3.49], "O73": [4.63, 0.71, 3.82], "O74": [8.29, 2.04, 1.42], "O75": [6.45, 0.58, 10.73], "O76": [9.64, 4.75, 0.12], "O77": [10.66, 2.08, 0.48], "O78": [7.29, 4.99, 8.88], "O79": [7.94, 7.64, 3.97], "O80": [6.95, 4.37, 0.49], "O81": [-0.22, 7.35, 11.19], "O82": [8.76, 7.52, 8.55], "O83": [-0.18, 3.1, 9.56], "O84": [0.68, 0.74, 10.4], "O85": [4.88, 2.62, 10.56], "O86": [8.56, 9.61, 1.85], "O87": [3.31, 4.0, 6.83], "O88": [7.45, 10.6, 5.13], "O89": [3.81, 4.4, 0.23], "O90": [4.84, 3.52, 4.49], "O91": [6.32, 2.11, 8.43], "O92": [10.36, 9.16, 3.6], "O93": [4.47, 4.92, 8.95], "O94": [2.35, 4.79, 2.47], "O95": [0.8, 5.05, 4.48], "O96": [7.27, 10.08, 8.53], "O97": [6.11, 7.85, 1.74], "Si98": [10.36, 4.15, 3.81], "Si99": [7.41, 10.44, 10.08], "Si100": [6.18, 9.73, 5.6], "Si101": [4.96, 10.42, 3.03], "Si102": [5.49, 1.43, 9.61], "Si103": [7.39, 6.96, 5.29], "Si104": [1.37, 9.35, 7.61], "Si105": [8.31, 0.87, 4.78], "Si106": [9.75, 2.86, 6.38], "Si107": [3.23, 5.19, 7.86], "Si108": [9.76, 10.24, 2.66], "Si109": [2.5, 5.15, 0.87], "Si110": [3.16, 9.81, 0.66], "Si111": [1.21, 7.61, 0.85], "As112": [0.77, 9.32, 4.86]}}, "gap_in_hse06_ev": 5.76, "gap_in_r2scan_ev": 4.61, "levels": [{"charges": "+2/+1", "above_valence_edge_in_hse06_ev": 2.94, "below_conduction_edge_in_hse06_ev": 2.81, "above_valence_edge_in_r2scan_ev": 1.93}, {"charges": "+1/0", "above_valence_edge_in_hse06_ev": 2.53, "below_conduction_edge_in_hse06_ev": 3.23, "above_valence_edge_in_r2scan_ev": 1.7}, {"charges": "0/−1", "above_valence_edge_in_hse06_ev": 5.05, "below_conduction_edge_in_hse06_ev": 0.71, "above_valence_edge_in_r2scan_ev": 4.04}, {"charges": "+2/0", "above_valence_edge_in_hse06_ev": 2.74, "below_conduction_edge_in_hse06_ev": 3.02, "above_valence_edge_in_r2scan_ev": 1.82}], "vertical_levels": [{"from_charge": "+2", "to_charge": "+1", "above_valence_edge_in_hse06_ev": 5.25, "below_conduction_edge_in_hse06_ev": 0.51}, {"from_charge": "+1", "to_charge": "+2", "above_valence_edge_in_hse06_ev": 0.29, "below_conduction_edge_in_hse06_ev": 5.47}, {"from_charge": "+1", "to_charge": "0", "above_valence_edge_in_hse06_ev": 4.52, "below_conduction_edge_in_hse06_ev": 1.24}, {"from_charge": "0", "to_charge": "+1", "above_valence_edge_in_hse06_ev": 0.78, "below_conduction_edge_in_hse06_ev": 4.98}, {"from_charge": "−1", "to_charge": "0", "above_valence_edge_in_hse06_ev": 1.92, "below_conduction_edge_in_hse06_ev": 3.84}], "u_by_charge_in_hse06_ev": {"+1": -0.41, "0": 2.52}, "states_in_hse06": [{"charge": "+2", "unpaired_electrons": 0, "lowest_of_the_charges_tried_at_fermi_levels": "below 2.74 eV", "formation_energy_in_r2scan_ev": 2.57, "correction_included_in_hse06_ev": 1.26, "bonds_of_the_added_As": "O at 1.66, O at 1.70, O at 1.72, O at 1.75, O at 2.04 Å", "other_minima": [{"uncorrected_energy_over_this_in_hse06_ev": 0.32, "unpaired_electrons": 0}], "unpaired_electrons_tried_in_either_method": [0], "starts": {"HSE06": 2, "r²SCAN": 10}, "largest_force_ev_per_angstrom": 0.022, "relaxed_positions_of_atoms_that_moved_over_0.15_angstrom": {"Al2": [3.89, 11.24, 7.43], "Al6": [1.63, 3.22, 3.12], "Al7": [2.9, 7.33, 5.63], "Al11": [2.8, 0.9, 3.62], "Al12": [1.22, 0.92, 0.79], "Al20": [1.68, 6.19, 3.41], "O30": [2.43, 8.97, 6.28], "O33": [1.42, 7.73, 4.55], "O35": [2.14, 1.71, 2.16], "O37": [8.21, 6.13, 6.27], "O42": [5.04, 10.15, 6.77], "O47": [2.2, 10.67, 8.16], "O51": [1.29, 4.77, -0.18], "O52": [5.9, 6.21, 4.95], "O53": [2.15, 4.62, 8.76], "O54": [3.92, 1.47, 6.52], "O55": [0.22, 9.82, 6.39], "O61": [0.75, 8.42, 8.56], "O68": [3.68, 10.06, 2.23], "O69": [4.38, 0.47, 9.23], "O70": [3.33, 6.3, 4.21], "O77": [10.82, 1.99, 0.51], "O81": [-0.16, 7.44, 11.05], "O86": [8.65, 9.43, 1.96], "O87": [3.34, 4.28, 6.48], "O88": [7.28, 10.71, 5.27], "O92": [10.52, 9.18, 3.73], "O94": [2.29, 4.7, 2.29], "O95": [0.86, 4.91, 4.25], "As112": [0.99, 9.38, 4.91]}}, {"charge": "+1", "unpaired_electrons": 1, "carriers": "on or beside the defect", "formation_energy_in_r2scan_ev": 4.5, "correction_included_in_hse06_ev": 0.33, "bonds_of_the_added_As": "O at 1.73, O at 1.74, O at 1.75, O at 2.05 Å", "atoms_with_most_spin": [{"atom": "As112", "spin": 0.38}, {"atom": "O33", "spin": 0.25, "from_the_added_atom_angstrom": 2.0, "bonds": "Al at 1.81, Al at 1.81, As at 2.05 Å"}, {"atom": "O50", "spin": 0.19, "from_the_added_atom_angstrom": 1.7, "bonds": "Al at 1.70, As at 1.73 Å"}], "unpaired_electrons_tried_in_either_method": [1], "starts": {"HSE06": 1, "r²SCAN": 19}, "largest_force_ev_per_angstrom": 0.035, "relaxed_positions_of_atoms_that_moved_over_0.15_angstrom": {"Al2": [3.85, 11.19, 7.4], "Al6": [1.61, 3.3, 3.12], "Al7": [2.82, 7.31, 5.72], "Al11": [2.8, 1.01, 3.56], "Al20": [1.68, 6.19, 3.54], "O30": [2.66, 8.95, 6.41], "O33": [1.26, 7.42, 4.8], "O35": [2.13, 1.81, 2.09], "O42": [5.14, 10.23, 6.8], "O47": [2.16, 10.69, 8.14], "O50": [1.51, 11.07, 4.28], "O52": [5.98, 6.2, 4.94], "O54": [3.89, 1.43, 6.49], "O55": [0.32, 9.75, 6.27], "O61": [0.76, 8.43, 8.51], "O62": [4.01, 9.06, 11.31], "O67": [-0.17, 2.88, 3.24], "O68": [3.57, 10.16, 2.32], "O69": [4.36, 0.45, 9.21], "O73": [4.61, 0.85, 3.79], "O81": [-0.14, 7.46, 11.04], "O87": [3.32, 4.2, 6.59], "O88": [7.35, 10.67, 5.22], "O94": [2.33, 4.77, 2.32], "O95": [0.86, 4.79, 4.21], "Si104": [1.44, 9.37, 7.43], "As112": [1.06, 9.46, 4.71]}}, {"charge": "0", "unpaired_electrons": 0, "carriers": "on or beside the defect", "lowest_of_the_charges_tried_at_fermi_levels": "above 2.74 eV and below 5.05 eV", "formation_energy_in_r2scan_ev": 6.2, "bonds_of_the_added_As": "O at 1.75, O at 1.78, O at 1.80 Å", "unpaired_electrons_tried_in_either_method": [0, 2], "starts": {"HSE06": 2, "r²SCAN": 32}, "largest_force_ev_per_angstrom": 0.012, "relaxed_positions_of_atoms_that_moved_over_0.15_angstrom": {"Al2": [3.81, 11.09, 7.37], "Al3": [9.91, 1.49, 1.93], "Al6": [1.59, 3.31, 3.09], "Al7": [2.78, 7.31, 5.79], "Al11": [2.78, 1.06, 3.51], "O30": [2.76, 8.91, 6.6], "O33": [1.22, 7.16, 5.04], "O35": [2.14, 1.87, 2.03], "O36": [2.56, 2.6, 4.33], "O42": [5.2, 10.24, 6.81], "O44": [3.32, 6.56, 7.24], "O50": [1.34, 11.26, 4.13], "O54": [3.85, 1.31, 6.42], "O55": [0.44, 9.86, 6.18], "O61": [0.69, 8.47, 8.47], "O62": [4.01, 9.05, 11.31], "O63": [-0.05, 0.15, 1.88], "O67": [-0.19, 2.83, 3.22], "O68": [3.57, 10.17, 2.31], "O73": [4.6, 0.86, 3.77], "O81": [-0.13, 7.45, 11.04], "O86": [8.61, 9.48, 1.92], "O92": [10.57, 9.12, 3.57], "O95": [0.83, 4.7, 4.16], "Si98": [10.23, 4.0, 3.76], "Si104": [1.42, 9.4, 7.39], "As112": [1.22, 9.58, 4.57]}}, {"charge": "−1", "unpaired_electrons": 1, "carriers": "on or beside the defect", "lowest_of_the_charges_tried_at_fermi_levels": "above 5.05 eV", "formation_energy_in_r2scan_ev": 10.24, "correction_included_in_hse06_ev": 0.12, "bonds_of_the_added_As": "O at 1.73, O at 1.78 Å", "atoms_with_most_spin": [{"atom": "As112", "spin": 0.62}], "unpaired_electrons_tried_in_either_method": [1], "starts": {"HSE06": 1, "r²SCAN": 27}, "largest_force_ev_per_angstrom": 0.025, "relaxed_positions_of_atoms_that_moved_over_0.15_angstrom": {"Al2": [3.79, 10.84, 7.47], "Al3": [10.04, 1.73, 2.09], "Al4": [9.66, 5.94, 1.32], "Al6": [1.99, 3.14, 3.17], "Al7": [3.01, 7.68, 5.92], "Al9": [6.45, 6.05, 1.22], "Al10": [3.67, 2.63, 5.57], "Al11": [2.11, 0.5, 5.34], "Al12": [1.32, 1.17, 0.88], "Al13": [10.38, 7.39, 8.69], "Al15": [4.87, 4.87, 4.02], "Al16": [-0.46, 4.69, 10.19], "Al18": [8.53, 5.64, 7.79], "Al20": [2.09, 5.8, 3.74], "Al27": [5.79, 1.99, 3.63], "O30": [2.77, 9.24, 6.66], "O33": [3.05, 7.09, 4.34], "O35": [2.34, 2.21, 1.79], "O36": [2.25, 2.11, 4.62], "O37": [8.04, 6.0, 6.18], "O38": [10.17, 5.57, 8.6], "O39": [7.39, 1.91, 4.18], "O40": [5.32, 5.0, 2.29], "O41": [2.47, 6.86, 0.51], "O47": [2.12, 10.53, 8.52], "O48": [3.06, 0.24, 0.18], "O50": [2.06, 10.39, 4.08], "O51": [1.25, 4.78, -0.39], "O52": [5.72, 6.07, 4.93], "O53": [2.11, 4.61, 8.69], "O54": [3.47, 1.01, 6.44], "O55": [0.74, 10.91, 6.39], "O56": [8.12, 6.7, 1.37], "O58": [0.08, 7.22, 1.57], "O59": [9.42, 4.74, 2.56], "O61": [0.36, 8.54, 7.75], "O67": [0.12, 3.08, 3.35], "O70": [3.12, 4.41, 4.07], "O73": [4.82, 0.62, 3.96], "O76": [9.55, 4.84, -0.07], "O79": [7.79, 7.5, 3.95], "O81": [0.16, 7.78, 10.43], "O82": [8.65, 7.48, 8.31], "O86": [8.7, 9.47, 2.0], "O87": [3.58, 3.86, 6.74], "O90": [5.11, 3.2, 4.65], "O92": [10.46, 9.44, 3.91], "O94": [1.85, 4.96, 2.17], "O95": [0.54, 5.53, 4.42], "Si103": [7.1, 6.86, 5.23], "Si104": [1.29, 9.76, 7.34], "Si107": [3.33, 5.07, 7.72], "Si109": [2.31, 5.26, 0.66], "Si111": [1.11, 7.79, 0.46], "As112": [1.15, 8.93, 4.02]}}], "notes_on_the_results": {"warnings": ["HSE06 often shares a hole between two O in silica, as at five of our six sites of Al there, where spin resonance finds it on one."]}}